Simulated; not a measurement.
{"formula": "K3CeSc3Se8", "space_group": "R-3m", "property": "band gap", "method": {"name": "HSE06, without phonons or spin–orbit coupling, but for the values that name the coupling", "program": "dft", "known_error": "In our three tests on gaps that end in an empty f level, HSE06 without spin–orbit coupling lay 0 to 1.1 eV above the measured optical gap."}, "notes": ["The change that spin–orbit coupling makes to the gap is from HSE06 made self-consistent with it.", "Coordinates of k are in the reciprocal axes of the conventional cell.", "The remaining notes are on the crystal's structure and ground state.", "r²SCAN leaves the 4f electron of trivalent Ce at the Fermi level, which can make an insulator a metal. A partly filled 4f shell has several states in r²SCAN, and a calculation can end in one that is up to 0.1 eV per atom above the lowest."], "caution": "The crystal's structure or ground state is in some doubt; see the notes after the results.", "structure": {"cell": {"a": 7.977, "c": 22.775}, "sites": [["K", "9d", 0.5, 0, 0.5], ["Ce", "3a", 0, 0, 0], ["Sc", "9e", 0.5, 0, 0], ["Se", "6c", 0, 0, 0.268], ["Se", "18h", 0.1597, 0.8403, 0.5997]], "relaxed_in": "r²SCAN+rVV10", "starting_structure": "a calculated one from the Alexandria database"}, "values": {"band_gap_eV": 1.9, "gap_type": "indirect", "valence_top_at": "Γ", "conduction_bottom_at": "zone-boundary point k = (0, 0, 1.5)", "least_direct_gap_eV": 1.95, "least_direct_gap_at": "zone-boundary point k = (0, 0, 1.5)", "band_gap_with_spin_orbit_eV": 1.68, "conduction_bottom_with_spin_orbit_at": "zone-boundary point k = (0, 0.5, 1)", "least_direct_gap_with_spin_orbit_eV": 1.79}, "ground_state": {"method": "r²SCAN+rVV10", "program": "dft", "energy_above_hull_meV_per_atom": 27, "band_gap_eV": 1.02, "magnetic_order": "none"}, "notes_on_the_results": {"notes": ["The remaining notes are on the crystal's structure and ground state.", "Its Ce comes out tetravalent, with no moment, which is doubtful in a compound without N, O, F or Cl: in our tests Ce was trivalent in all 30 such compounds that had a gap and a measured structure, though most of their formulas ask for that. So the real crystal, if it exists, may have moments on Ce, and then a narrower gap or none, whatever the method's usual error."]}, "run_times": {"this_property": ["HSE06 single point with band energies, 2 runs (15 atoms, bands at 2 k-points): 47 s (16 k-points) and 3.7 min (50 k-points) on 16 vCPUs (Intel Xeon).", "r²SCAN+SOC single point with band energies (15 atoms, 16 k-points, with a search for the band edges over many further k-points): 8 s on 16 vCPUs (AMD EPYC).", "HSE06+SOC single point with band energies (15 atoms, 16 k-points, bands at 1 k-point): 3.2 min on 32 vCPUs (Intel Xeon).", "r²SCAN single point, 2 runs (15 atoms): 8 s (25 k-points) and 14 s (100 k-points) on 4 vCPUs (Intel Xeon).", "r²SCAN single point with band energies (15 atoms, 25 k-points, bands at 39 k-points): 9 s on 16 vCPUs (Intel Xeon).", "r²SCAN single point with band energies (15 atoms, 25 k-points, bands at 24 k-points): 31 s on 4 vCPUs (Intel Xeon).", "Together these used 3.0 vCPU-hours."]}}